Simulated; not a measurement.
{"formula": "Tl2HgPaI6", "space_group": "R3", "property": "orbital make-up of the electronic states", "method": {"name": "r²SCAN+rVV10, with Löwdin's projections of the states", "program": "our DFT code", "known_error": "In our tests on 61 crystals, our DFT code and VASP agreed within 0.05 eV on a centre and 1 point on a share nine times in ten, but another choice of orbitals often changes a share by 10 to 60% of itself, and typically moves a centre by 0.1 eV, or by 0.3 for an early metal's d and 0.7 for a metal's p."}, "notes": ["Our DFT code projects the states on free atoms' orbitals, made orthogonal by Löwdin's method, and our own script averages over energy, so counts and shares are approximate.", "A shell's centre is the mean energy of the middle 80% of its filled states, over all its element's atoms, and its marks are the means around their 10% and 90% points. Its count includes its share of the bonds, so a formally empty shell has one too.", "Energies are from the valence-band top, and states are counted down to −12 eV, or −17 for Tl 6s, Tl 6p, Hg 5d, Pa 6d and I 5p. A shell may have gaps between its marks, so its centre is a mean and needn't be a level. Weight in a distant band can pull a mark far out, and the centre too.", "In reality the 5f states of Pa are much changed by spin–orbit coupling and by correlation, which are left out, so their figures are only a rough guide.", "The shares of the highest filled and the lowest empty state are means over any states that are degenerate with them. Those within 0.3 eV can differ, since a flatter band nearby can outweigh that state.", "The rest of the states lies in shells that aren't named, such as most elements' outer s, or in no orbital, as between the atoms. Most metals' empty p shells aren't projected on, so their neighbours' counts and shares take in part of that weight.", "The d shell of Pa is wide enough to take in part of the neighbours' states, so its weight in the filled states can be too high.", "These states are calculated without spin–orbit coupling, which would split Hg 5d, I 5p and Tl 6p.", "The remaining notes are on the crystal's structure and ground state.", "Few compounds of Pa have been made, so a missing competing phase is likelier than usual.", "A partly filled 5f shell has several states in r²SCAN, and a calculation can end in one that is up to 0.1 eV per atom above the lowest, with another gap and another ranking of the magnetic orders.", "r²SCAN puts the filled 5f levels of protactinium too high and the empty ones too low, so the real gap may be much wider than r²SCAN's, as it was by 1.5 to 2 eV in our tests of three dioxides.", "With spin–orbit coupling a gap in r²SCAN+rVV10 is usually too narrow, so it needn't be nearer the real one than the gap without.", "r²SCAN+rVV10 can choose the wrong magnetic order, or give one to a crystal that really has none."], "caution": "The crystal's structure or ground state is in some doubt; see the notes after the results.", "structure": {"cell": {"a": 8.192, "c": 24.413}, "sites": [["Tl", "3a", 0, 0, 0], ["Tl", "3a", 0, 0, 0.4734], ["Hg", "3a", 0, 0, 0.1415], ["Pa", "3a", 0, 0, 0.6429], ["I", "9b", 0.0093, 0.6263, 0.2385], ["I", "9b", 0.0655, 0.3449, 0.3823]], "relaxed_in": "r²SCAN+rVV10", "starting_structure": "a calculated one from the Alexandria database"}, "values": {"filled_shells": {"Tl 6s": {"electrons_per_atom": 2.0, "centre_eV": -4.98, "lower_mark_eV": -6.1, "upper_mark_eV": -1.6}, "Tl 6p": {"electrons_per_atom": 1.0, "centre_eV": null, "lower_mark_eV": null, "upper_mark_eV": -2.2}, "Hg 5d": {"electrons_per_atom": 10.0, "centre_eV": -5.4, "lower_mark_eV": -5.5, "upper_mark_eV": -5.3}, "Pa 6d": {"electrons_per_atom": 2.4, "centre_eV": null, "lower_mark_eV": null, "upper_mark_eV": -2.3}, "Pa 5f": {"electrons_per_atom": 1.8, "centre_eV": -0.88, "lower_mark_eV": -2.5, "upper_mark_eV": 0.0}, "I 5p": {"electrons_per_atom": 5.2, "centre_eV": -2.58, "lower_mark_eV": -3.9, "upper_mark_eV": -1.6}}, "shares_within_0.3_eV_of_the_valence_band_top_percent": {"Pa 5f": 99}, "shares_within_0.3_eV_of_the_conduction_band_bottom_percent": {"Pa 5f": 84, "I 5p": 11, "Tl 6p": 2, "the rest": 2}, "shares_of_the_highest_filled_state_percent": {"Pa 5f": 99}, "shares_of_the_lowest_empty_state_percent": {"Pa 5f": 84, "I 5p": 9, "Tl 6p": 4, "the rest": 3}, "other_spins_edge_below_the_valence_band_top_eV": 1.04, "other_spins_edge_above_the_conduction_band_bottom_eV": 0.51, "top_and_bottom_have_opposite_spins": false}, "ground_state": {"method": "r²SCAN+rVV10", "program": "our DFT code", "energy_above_hull_meV_per_atom": 97, "magnetic_order": "ferromagnetic", "kind_of_order_is_decided_in_this_method": false}, "notes_on_the_results": {"notes": ["Part of Tl 6p lies far down, among the s bands, which pull its lower mark down to −12.8 eV, and can pull its centre too, which comes out at −4.44 eV, so neither is given as a value.", "Part of Pa 6d lies far down, among the s bands, which pull its lower mark down to −12.8 eV, and can pull its centre too, which comes out at −4.33 eV, so neither is given as a value.", "The remaining notes are on the crystal's structure and ground state.", "The crystal's relaxation moved far from the starting structure.", "The ground state's moments on protactinium are the spins alone, without the orbital moments that spin–orbit coupling brings. The real moments on protactinium, and their order, may be quite different, or they may vanish.", "The magnetic order is undecided, since the lowest states are too close to rank with confidence. The spins lie 8.2 Å or more apart and hardly couple, so they would be paramagnetic at all but the lowest temperatures."]}, "run_times": {"this_property": ["Our DFT code, r²SCAN+rVV10 single point with density of states (10 atoms, 4×4×4 k-mesh, 8×8×8 k-mesh for the density of states, spin-polarised): 3.5 min on 16 vCPUs (Intel Xeon)."]}}